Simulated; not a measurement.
{"material": "amorphous W₇₁Ni₂₉", "nominal_atomic_percent": {"Ni": 29.0, "W": 71.0}, "how_its_cells_were_made": "The learned potential PET-MAD-S 1.6 cooled 6 melts of about 100 atoms (starting temperature 2800 to 3000 K) at 22 to 68 K/ps, with its pressure corrected to DFT's, to 45% of their starting temperature, and then to 300 K in a few ps. VASP, in r²SCAN at one k-point, without spin, then relaxed each glass's atoms and volume at 0 K. So fast a quench leaves more disorder than a real glass has, and the composition may really crystallise or unmix.", "cell": "Number 3 of 5. One cell's values scatter about the glass's.", "atoms_in_the_cell": {"Ni": 29, "W": 71}, "structure": {"method": "A learned potential's quench, relaxed in r²SCAN by VASP.", "cubic_cell_side_angstrom": 11.345, "positions_angstrom": {"Ni": [[6.15, 4.73, 2.09], [0.12, 8.92, 9.77], [1.9, 2.87, 0.6], [8.95, 2.48, 7.41], [3.06, 5.72, 8.48], [10.81, 7.32, 0.48], [0.72, 0.98, 1.96], [8.97, 1.5, 11.11], [2.92, 1.81, 9.84], [10.12, 4.32, 3.72], [0.13, 6.23, 3.08], [4.86, 7.65, 7.39], [10.2, 10.9, 10.13], [9.8, 2.92, 9.61], [8.55, 6.34, 11.03], [7.6, 5.82, 3.78], [11.02, 10.58, 7.86], [2.48, 0.32, 0.32], [5.49, 5.3, 8.55], [10.51, 4.41, 7.84], [2.47, 10.39, 2.36], [5.22, 9.02, 5.31], [8.78, 10.77, 3.87], [9.56, 6.82, 4.34], [7.23, 8.58, 6.71], [0.09, 8.15, 7.23], [0.81, 6.08, 8.14], [0.45, 7.99, 4.7], [8.05, 3.54, 2.96]], "W": [[7.42, 8.35, 4.23], [0.19, 10.4, 3.63], [6.28, 10.95, 3.96], [1.36, 5.2, 1.2], [5.5, 2.06, 3.12], [2.38, 7.16, 6.38], [8.2, 4.87, 8.79], [6.54, 3.33, 7.21], [4.03, 6.66, 1.31], [0.28, 1.44, 10.79], [6.91, 0.05, 10.96], [9.97, 8.57, 2.59], [7.41, 11.07, 6.43], [5.88, 8.72, 0.02], [8.05, 3.93, 0.46], [8.68, 4.47, 5.78], [4.83, 8.91, 2.7], [8.44, 0.51, 8.75], [2.83, 8.82, 4.41], [2.56, 5.89, 4.01], [4.23, 5.21, 6.29], [6.97, 2.62, 9.88], [1.23, 1.26, 4.94], [9.12, 9.25, 8.31], [3.98, 10.12, 7.15], [7.65, 1.23, 1.96], [0.18, 1.82, 8.05], [9.18, 6.79, 6.91], [4.46, 7.32, 9.79], [3.64, 4.6, 10.77], [5.33, 1.42, 5.92], [4.79, 2.21, 0.16], [1.41, 10.1, 6.21], [9.44, 5.67, 1.87], [10.51, 3.07, 1.29], [10.75, 2.94, 5.74], [3.09, 9.09, 0.27], [3.76, 4.14, 2.18], [10.69, 4.87, 10.71], [5.12, 6.61, 3.91], [6.46, 9.76, 8.85], [10.12, 1.6, 3.46], [6.66, 6.15, 6.35], [2.78, 1.21, 7.21], [4.89, 11.2, 1.43], [4.19, 10.7, 10.0], [8.86, 8.89, 11.04], [7.22, 7.29, 8.98], [5.49, 0.96, 8.55], [2.97, 1.59, 2.46], [1.71, 6.8, 10.59], [6.06, 4.1, 4.59], [2.42, 8.57, 8.67], [4.08, 3.27, 8.19], [1.58, 10.96, 9.29], [7.86, 1.9, 4.92], [1.78, 4.01, 6.57], [9.77, 11.17, 1.38], [1.6, 7.89, 2.15], [10.05, 0.37, 5.96], [6.1, 5.6, 10.99], [0.02, 5.67, 5.57], [7.07, 7.07, 1.74], [7.45, 9.8, 1.85], [3.64, 0.01, 4.5], [9.74, 9.15, 5.59], [1.14, 3.53, 3.38], [3.49, 2.97, 4.87], [10.16, 6.96, 9.3], [0.54, 9.9, 0.63], [1.46, 3.87, 9.35]]}}, "density": {"method": "The volume that VASP's r²SCAN gave after the learned potential's quench.", "known_error": "Against 31 measured amorphous metals it was 3% high on average, and its root-mean-square error in a change was 9%.", "g_per_cm3": 16.8}, "resistivity": {"method": "Calculated by the Kubo–Greenwood formula, in r²SCAN without spin, by our plane-wave PAW DFT code, at 500 eV on a shifted 3×3×3 mesh. The formula's delta function is broadened to a half-width of 0.1 eV at 1/e of its height. The conductivity is averaged over the axes. The structure is VASP's relaxed one, with no thermal motion, so the temperature enters only by the Fermi function. Spin–orbit coupling, localisation beyond the cell, and a real sample's impurities, voids and surfaces are left out.", "known_error": "It narrowly missed our bar on 93 measured amorphous metals with under 40% of Mn, Fe and Co. It was about 10% low on average, and the root-mean-square error of the logarithm was 26% (32% among films), against 53% for one constant. By a split made afterwards, the 71 that are based on transition metals give 21% against 28%, with 83% of clearly different pairs in the right order, where our bar is 85%. All ten that measure over 300 µΩ cm came out at 0.4 to 0.7 of that. Only one of the 93 held nitrogen, and none was a boride or phosphide of an early transition metal.", "cautions": ["Some of these results are doubtful; see the notes after them."], "at_300_k_microohm_cm": 138.0, "at_other_broadenings_microohm_cm": {"0.05 eV": 147.0, "0.2 eV": 133.0, "0.4 eV": 128.0}, "notes_on_the_results": {"cautions": ["In this cell, the program found no broadening at which the conductivity is level at 300 K.", "Among the checked alloys that were calculated at 100 to 200 µΩ cm, one constant did as well as this method (22%), so a small difference from another such alloy may not be real."]}}, "density_of_states": {"method": "Our sums over the same levels, in r²SCAN without spin, by our plane-wave PAW DFT code, each broadened by exp(−x²/s²) with s = 0.15 eV, and counting both spins.", "known_error": "It wasn't checked against measurements. A measured Sommerfeld coefficient is larger than the bare one, by the electrons' coupling to vibrations and spins.", "at_the_fermi_level_per_ev_and_atom": 0.74}, "run_times": ["r²SCAN ground state and Kubo–Greenwood sums in our DFT code (100 atoms): 296 s on 16 vCPUs (AMD EPYC)."]}